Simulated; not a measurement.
{"formula": "CeGd2TaO7", "space_group": "Cmcm", "property": "Mössbauer parameters", "of": {"nucleus": "155Gd"}, "method": {"name": "r²SCAN", "program": "dft", "known_error": "In our tests its isomer shifts missed 17 measured ones by 0.02 mm/s on average, of a range of 0.7."}, "notes": ["The parameters are for atoms at rest. Velocities are for the γ ray of 86.5 keV. They are calculated without the U, on the structure and in the magnetic order that r²SCAN+U gave. The coupling is eQVzz, for the ground level's tabulated quadrupole moment Q of +1270 mb (Stone, IAEA, INDC(NDS)-0833, 2021).", "The isomer shift is against a source in SmPd₃, from the density at the nucleus by a straight line that is fitted to the measured shifts of 17 sites. Thirteen of those sites are in closely related silicides, and none is in an oxide. In our tests on three metals, Vzz was 0.4 to 1.6 times the measured one.", "Spin–orbit coupling is left out, which can move the gradients at and beside Ce, Gd and Ta. In our tests it moved some heavy elements' by next to nothing, and Bi's in Bi₂Se₃ by over half.", "The gradients are those of the magnetic state, whose order, uneven filling of the orbitals or slight distortion can give a site a gradient or an asymmetry that the structure's symmetry forbids.", "Where the asymmetry is near 1, the signs and Vzz's axis say little.", "The remaining notes are on the crystal's structure and ground state.", "In our tests on UO₂, CeO₂ and CeF₃, the gap in r²SCAN+U was about 1 to 3 eV too narrow (against the measured gaps in Chen and Kaltsoyannis, J. Phys. Chem. C 126, 11426, 2022; Lukens et al., Chemical Science, 2023; and Itoh et al., Journal of Luminescence, 2009).", "With spin–orbit coupling a gap in r²SCAN+U is usually too narrow, so it needn't be nearer the real one than the gap without.", "r²SCAN+U can choose the wrong magnetic order, or give one to a crystal that really has none."], "caution": "The crystal's structure or ground state is in some doubt; see the notes after the results.", "values": {"sites": {"Gd": {"isomer_shift_mm_per_s": 0.53, "quadrupole_coupling_mm_per_s": -7.7, "Vzz_1e21_V_per_m2": -17.5, "asymmetry": 0.9, "Vzz_axis": "towards a neighbouring O"}}}, "structure": {"cell": {"a": 7.586, "b": 10.665, "c": 7.619}, "sites": [["Ce", "4a", 0, 0, 0], ["Gd", "8g", 0.233, 0.2669, 0.25], ["Ta", "4b", 0, 0.5, 0], ["O", "4c", 0, 0.1407, 0.25], ["O", "4c", 0, 0.4397, 0.25], ["O", "4c", 0, 0.8662, 0.25], ["O", "16h", 0.1912, 0.3754, 0.5315]], "relaxed_in": "r²SCAN+U (U = 1 eV on Ce)", "starting_structure": "a guess, made by putting other elements into another crystal's structure, and relaxing or resizing it with learned potentials"}, "ground_state": {"method": "r²SCAN+U", "program": "dft", "energy_above_hull_meV_per_atom": 0, "magnetic_order": "antiferromagnetic", "kind_of_order_is_decided_in_this_method": false}, "notes_on_the_results": {"notes": ["No hyperfine field is given, since in our tests at Eu and Gd its contact part was 3 to 8 times the whole measured field.", "The remaining notes are on the crystal's structure and ground state.", "The magnetic order is undecided, since the lowest states are too close to rank with confidence.", "The electrons with a U may settle in several states, and this is the lowest that a search found in this cell."]}, "run_times": {"this_property": ["r²SCAN single point (22 atoms, 36 k-points, spin-polarised): 4.1 min on 4 vCPUs (Intel Xeon).", "r²SCAN single point (22 atoms, 128 k-points, spin-polarised): 2.7 min on 16 vCPUs (Intel Xeon).", "r²SCAN single point with electric field gradients (22 atoms, 128 k-points, spin-polarised): 2.4 min on 16 vCPUs (Intel Xeon).", "Together these used 98 vCPU-minutes."]}}